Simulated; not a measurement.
{"molecule": "ZrCl(NH2)3", "what": "The cross section and rate for the ionisation of triamidochlorozirconium by electrons, with its polarisability, in the gas", "formula": "H6ClN3Zr", "ligands": {"NH2": "amido"}, "about": "Each species is calculated as one molecule in vacuum, in its lowest form found. Molecules are chosen to fill series, and some have never been made.", "series": ["The ions of MCl(NH2)3, in the gas", "The ions of Zr(NH2)3X, in the gas", "The ions of ZrClX3, in the gas", "The ions of ZrCl₄₋ₙ(NH2)ₙ, in the gas", "The ions of ZrCl(NH2)ₙ, in the gas"], "method": {"structure": "The lowest form found of the neutral, a singlet, from starts that the learned potential OrbMol-v2 proposed. It was relaxed in ωB97X-D3(BJ), in PySCF.", "cross_section": "The binary-encounter-Bethe (BEB) model of Kim and Rudd (Phys. Rev. A 50, 3954), a formula with no fitted constant, on the binding and kinetic energies of Hartree–Fock orbitals from PySCF 2.15.1. Those are in def2-TZVP. The level with the largest share (71%) of the orbital that ωB97X-D3(BJ)'s ion lacks is moved to ωB97M-V's vertical ionisation energy, as is any that lies above that, and the others keep Hartree–Fock's energies, which are often too deep. The rates depend strongly on those levels, so they're rougher than the peak. It's the total over all the ions that a collision gives, but leaves out excitation followed by autoionisation. Orbitals of like energies are listed together. Atoms beyond Ne have that basis uncontracted, and SBKJC core potentials, after Huo and Kim (Chem. Phys. Lett. 319, 576). Ionisation from those cores is left out.", "on_G₀W₀'s_levels": "The same sum, on ωB97X-D3(BJ)'s orbitals in that basis, with their binding energies from PySCF's G₀W₀ (density-fitted, by analytic continuation), and with no level moved. Each estimates a band of the photoelectron spectrum, without spin–orbit coupling, though beyond about 20 eV a real band often breaks up into satellites. Levels that DFT puts deeper than 40 eV only keep DFT's energies, and are marked so. A level's make-up is Löwdin's, in the free atoms' orbitals.", "dipole_and_polarisability": "ωB97M-V without its VV10 term, in PySCF, with all electrons in x2c-TZVPPall and diffuse functions. The polarisability is the electronic part alone, from the dipole in small static fields."}, "checks_against_measurements": ["On 1 measured peak cross section of a transition metal's compound, BEB on Hartree–Fock's levels is off by 0.30 Å² (2.0%), but that is too few to judge. BEB on G₀W₀'s levels is off by 9.7%.", "The rates, and the cross sections away from the peak, aren't checked.", "On 23 measured first photoelectron bands of transition metals' compounds (mostly closed shells), G₀W₀ is off by a mean of 0.25 eV (2.6%) and at most 0.7 eV, which passes the limit of 5% that was set beforehand. Their deeper levels aren't checked.", "On 16 measured polarisabilities (of hydrides, halides, three metallocenes and OsO4), ωB97M-V is off by a mean of 0.31 Å³ (3.6%), which passes the limit of 6% that was set beforehand, as do its trends. It had no case like this one, so this counts as unchecked."], "vertical_ionisation_energy_eV": {"ωB97M-V": 9.64, "PBE0-D3(BJ)": 9.14, "r²SCAN-D4": 8.85, "B2GP-PLYP-D3(BJ)": 9.59, "CCSD(T)": 9.67}, "Hartree–Fock_orbitals_[binding_eV,kinetic_eV,electrons]": [[10.7, 38.3, 2, "moved to the ionisation energy"], [10.9, 37.0, 4], [12.2, 23.3, 4], [13.1, 26.0, 2], [14.5, 42.6, 6], [17.4, 34.8, 6], [28.2, 16.2, 2], [29.7, 50.3, 6], [41.9, 40.4, 6], [69.2, 27.7, 2], [422.5, 601.9, 6]], "BEB_cross_section_Å²": {"10 eV": 0.045, "12 eV": 0.522, "15 eV": 2.25, "20 eV": 5.62, "30 eV": 10.2, "50 eV": 14.0, "70 eV": 14.9, "100 eV": 14.6, "200 eV": 11.7, "500 eV": 6.89, "1000 eV": 4.18}, "its_peak": {"eV": 76, "Å²": 14.9}, "BEB_rate_coefficient_for_Maxwellian_electrons_m³_per_s": {"kT = 2 eV": {"value": 3.5e-16, "with_the_methods'_highest_and_lowest_ionisation_energies": [3.5e-16, 4.4e-16]}, "kT = 3 eV": {"value": 3e-15, "with_the_methods'_highest_and_lowest_ionisation_energies": [3e-15, 3.4e-15]}, "kT = 5 eV": {"value": 2e-14, "with_the_methods'_highest_and_lowest_ionisation_energies": [2e-14, 2.1e-14]}, "kT = 10 eV": {"value": 1e-13, "with_the_methods'_highest_and_lowest_ionisation_energies": [1e-13, 1.1e-13]}}, "on_G₀W₀'s_levels": {"G₀W₀_levels_[binding_eV,kinetic_eV,electrons,make-up]": [[9.7, 39.3, 2, "90% N 2p"], [9.9, 37.9, 4, "79% N 2p"], [11.3, 24.0, 4, "82% Cl 3p"], [12.0, 26.8, 2, "82% Cl 3p"], [13.0, 43.5, 6, "67% N 2p"], [16.2, 35.5, 6, "64% N 2p, 31% H 1s"], [23.5, 16.2, 2, "90% Cl 3s"], [25.8, 51.0, 6, "60% N 2s, 30% H 1s"], [37.0, 40.3, 6, "95% Zr 4p"], [60.7, 27.8, 2, "96% Zr 4s", "DFT's"], [391.3, 601.4, 6, "100% N 1s", "DFT's"]], "BEB_cross_section_Å²": {"10 eV": 0.0583, "12 eV": 0.971, "15 eV": 3.35, "20 eV": 7.23, "30 eV": 12.3, "50 eV": 16.3, "70 eV": 17.1, "100 eV": 16.6, "200 eV": 13.1, "500 eV": 7.69, "1000 eV": 4.65}, "its_peak": {"eV": 72, "Å²": 17.1}, "BEB_rate_coefficient_for_Maxwellian_electrons_m³_per_s": {"kT = 2 eV": 5.4e-16, "kT = 3 eV": 4.2e-15, "kT = 5 eV": 2.6e-14, "kT = 10 eV": 1.3e-13}, "agreement": "Its first level, at 9.69 eV, is within 1% of ωB97M-V's vertical ionisation energy. Its peak is 15% above that on Hartree–Fock's levels, and its rate at kT = 3 eV is 42% above theirs."}, "in_ωB97M-V": {"dipole_moment_D": 2.8, "mean_polarisability_Å³": 12.7}, "atoms_in_ωB97X-D3(BJ)_Å": "Zr 0.000 0.000 0.000; Cl -1.641 1.691 0.387; N 0.456 -0.992 1.710; H 1.382 -1.145 2.086; H -0.229 -1.332 2.375; N -0.639 -1.380 -1.344; H -0.645 -2.382 -1.216; H -1.091 -1.158 -2.223; N 1.727 0.786 -0.721; H 2.169 1.624 -0.364; H 2.232 0.469 -1.536", "run_times": ["ωB97X-D3(BJ) relaxations of a neutral species, with its vibrations, and its single points in four functionals and with spin–orbit coupling, and its ions at that structure, its Hartree–Fock orbitals and its dipole in small fields, in PySCF (11 atoms): 856 s on 8 vCPUs (AMD EPYC).", "ωB97X-D3(BJ) single points of a neutral and its cation, with the neutral's Hartree–Fock orbitals and G0W0 levels, in PySCF (11 atoms): 107 s on 4 vCPUs (Intel Xeon)."]}